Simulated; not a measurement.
{"series": "Guests making the same hops into vacancies of amorphous Ru₅₀Zr₅₀, in which only the guest changes", "guest": "Bi", "host": "amorphous Ru₅₀Zr₅₀", "what": "One Bi atom on a site of Ru or Zr, hopping into a vacancy of that site's element beside it. A real glass needn't diffuse by vacancies, which can close up, above all when it's warm.", "method": "Plane-wave PAW DFT in our DFT code, in neutral cells at the host's own lattice, with a Gaussian smearing of 0.1 eV and no vibrational terms. r²SCAN relaxed the atoms to about 0.025 eV/Å, and ran climbing-image elastic bands to 0.06, at the one k-point (¼, ¼, ¼) and without the program's default test that a top has only one unstable direction. Its energies are single points with a search for lower electronic states, on a shifted 2×2×2 mesh, with a smooth cutoff centred on 510 eV, and are extrapolated to no smearing. PBEsol and RPBE have the same structures, scaled to the host's volume in that functional, with no relaxation or search of their own, so a very low barrier can come out negative. They start from r²SCAN's state, or for a foreign guest from V to Ni afresh, with a moment on it.", "search": "The learned potential PET-MAD-S 1.6 tried 24 random vacancies, each with up to three of its nearest like atoms. 14 stayed open at both ends of a hop with a barrier, and each took its easiest such hop. r²SCAN ran 12 of them for the host's own atom, and these are among those that it confirmed. So they aren't a fair sample of all its sites, and probably favour that atom over a guest. A guest starts from that atom's band. The potential also relaxed three bowed paths for it, and r²SCAN ran the lowest that went another way, if that was about as low. Other neighbours' hops, and the vacancy's way back round the guest, weren't tried.", "definitions": "The substitution energy is that of exchanging a host atom for the guest, with both elements as reservoirs. It and the binding count from any lower state to which the host relaxed once its atom was put back (host_settled_by_eV). A vacancy's formation energy is against its own element too. The binding is positive where the guest makes the vacancy cheaper to form. The barrier is the path's top over its start. The activation over the host's own atom is the guest's barrier, less that atom's on the same hop and less the binding. An element's reference is its crystal, relaxed in each functional: rhombohedral Bi; hexagonal close-packed Ru; hexagonal close-packed Zr. A rate is (kT/h) exp(−barrier/kT), with that prefactor assumed, for a guest that is already at the start. It ignores the hop back, and so is no rate of diffusion. Neighbours lie within 0.45 Å of the sum of the two covalent radii. Charges and volumes are Bader's, and are null where the program warned of unstable basins at or beside the guest, and for Be, whose charges proved erratic. Moments are Hirshfeld's, and in a host that is otherwise no magnet a small one on the cell alone may be an artefact. atoms_near lists those within 3.6 Å of the guest, by their x, y and z from it in Å. band is at the one k-point, and gives each image's distance of the guest from its start in Å, and its energy in eV. Of the other bands, an unfinished one was usually stopped as too high, so its top is no saddle, and one to no well ends under 0.05 eV below its top. band's_warnings are the program's own codes. estimated_change_at_a_relaxed_volume_eV comes from the pressures and the bulk modulus, and isn't included in any value.", "lab_check": "This missed its check. In 14 cases in glasses of metals alone, changes between guests in the main method's mean activation over the host's own atom were set against those in measured activation energies of diffusion (Hahn et al., 1987; Dörner and Mehrer, 1991; Sharma et al., 1994; Faupel et al., 2003). They were off by a mean of 0.28 eV, or 99% of their measured size, and 3 of the 6 over 0.3 eV had the right sign. No barrier, binding, substitution energy or vacancy's energy was checked by itself.", "known_errors": "Sites differ, and one guest's barriers in one host scatter by a median 60% of their mean. A missed path leaves a barrier too high. Twice as many bowed paths from another seed moved 48 barriers by a mean of 0.000 eV (0.0% of their mean size). Going from the one k-point to the mesh moved 1309 barriers of voids and vacancies by a mean of 0.05 eV (5% of their mean size), and a 3×3×3 mesh then moved 16 voids' barriers by a mean of 0.02 eV (1% of their mean size). VASP's r²SCAN, on the same structures, differed from 23 barriers by a mean of 0.005 eV (0.5% of their mean size). The test of a top's order left 13 voids' barriers unchanged, 12 of them in metallic glasses. Three more, in trial cells of nitrides, gave no comparison, as the repeat found a lower start. No larger cell was tried.", "the_host": {"cells": "3 periodic cells with no surface, chosen from four or five for a low energy and no strong Bragg peak, though so small a cell can be partly ordered or demixed. Learned potentials quenched them from the melt (NEP89, under 1 GPa, at about 7 and 30 K/ps; PET-MAD-S 1.6 at about 50 K/ps). The learned PET-MAD-S 1.6 annealed each briefly and kept whichever of 570 or more local disturbances, swaps of unlike atoms among them, lowered it, and r²SCAN relaxed it to about zero stress. Such a glass can still settle further, and a deposited film can be more porous, less pure or crystalline.", "atoms_in_a_cell": {"Ru": 50, "Zr": 50}, "in_r²SCAN_without_spin": {"density_g_cm3": 8.82, "one_cell's_rough_bulk_modulus_GPa": 170, "states_at_the_Fermi_level_per_eV_and_atom": 0.71}}, "over_the_hops": {"on_Ru_sites": {"substitution_energy_eV": {"count": 3, "mean": {"r²SCAN": 0.61, "PBEsol": 0.5, "RPBE": 0.78}, "r²SCAN's_range": [0.12, 1.02], "r²SCAN's_standard_error": 0.26, "methods'_agreement_beyond_0.05_eV": {"on_each_member's_sign": {"agree": 2, "disagree": 0, "too_close_to_tell": 1}, "on_each_pair's_order": {"agree": 3, "disagree": 0}}}, "binding_to_the_vacancy_eV": {"count": 3, "mean": {"r²SCAN": 0.34, "PBEsol": 0.32, "RPBE": 0.35}, "r²SCAN's_range": [0.09, 0.48], "r²SCAN's_standard_error": 0.13, "methods'_agreement_beyond_0.05_eV": {"on_each_member's_sign": {"agree": 3, "disagree": 0}, "on_each_pair's_order": {"agree": 2, "disagree": 0, "too_close_to_tell": 1}}}, "barrier_eV": {"count": 2, "mean": {"r²SCAN": 0.91, "PBEsol": 0.83, "RPBE": 0.75}, "r²SCAN's_range": [0.9, 0.92], "r²SCAN's_standard_error": 0.01, "methods'_agreement_beyond_0.05_eV": {"on_each_member's_sign": {"agree": 2, "disagree": 0}, "on_each_pair's_order": {"agree": 0, "disagree": 0, "too_close_to_tell": 1}}}, "activation_over_the_host's_own_atom_eV": {"count": 2, "mean": {"r²SCAN": -0.61, "PBEsol": -0.65, "RPBE": -0.68}, "r²SCAN's_range": [-0.65, -0.56], "r²SCAN's_standard_error": 0.05, "methods'_agreement_beyond_0.05_eV": {"on_each_member's_sign": {"agree": 2, "disagree": 0}, "on_each_pair's_order": {"agree": 1, "disagree": 0}}}}, "on_Zr_sites": {"substitution_energy_eV": {"count": 1, "mean": {"r²SCAN": 1.47, "PBEsol": 1.33, "RPBE": 1.47}, "methods'_agreement_beyond_0.05_eV": {"on_each_member's_sign": {"agree": 1, "disagree": 0}}}, "binding_to_the_vacancy_eV": {"count": 1, "mean": {"r²SCAN": 0.35, "PBEsol": 0.33, "RPBE": 0.31}, "methods'_agreement_beyond_0.05_eV": {"on_each_member's_sign": {"agree": 1, "disagree": 0}}}, "barrier_eV": {"count": 1, "mean": {"r²SCAN": 0.24, "PBEsol": 0.26, "RPBE": 0.23}, "methods'_agreement_beyond_0.05_eV": {"on_each_member's_sign": {"agree": 1, "disagree": 0}}}, "activation_over_the_host's_own_atom_eV": {"count": 1, "mean": {"r²SCAN": -0.45, "PBEsol": -0.38, "RPBE": -0.41}, "methods'_agreement_beyond_0.05_eV": {"on_each_member's_sign": {"agree": 1, "disagree": 0}}}}}, "hops": [{"hop": 1, "cell": 1, "between_sites_of": "Ru", "no_barrier": "From both sites the guest relaxed to within 1 Å of one place, so it makes no hop between them.", "substitution_energy_eV": {"r²SCAN": 0.12, "PBEsol": 0.0, "RPBE": 0.32}, "binding_to_the_vacancy_eV": {"r²SCAN": 0.48, "PBEsol": 0.5, "RPBE": 0.51}, "barrier_of_the_host's_own_atom_eV": {"r²SCAN": 0.53, "PBEsol": 0.56, "RPBE": 0.5}, "vacancy's_formation_energy_with_no_guest_eV": {"r²SCAN": 1.42, "PBEsol": 1.46, "RPBE": 1.37}, "in_r²SCAN": {"with_no_vacancy": {"distance_from_the_site_Å": 0.3, "neighbours": {"Ru": {"count": 4, "shortest_Å": 2.73, "mean_Å": 2.77}, "Zr": {"count": 7, "shortest_Å": 3.02, "mean_Å": 3.17}}, "charge_e": -0.6, "volume_Å³": 25.2, "moment_μB": 0.0}, "at_the_start": {"neighbours": {"Ru": {"count": 3, "shortest_Å": 2.74, "mean_Å": 2.89}, "Zr": {"count": 7, "shortest_Å": 2.95, "mean_Å": 3.19}}, "charge_e": -0.78, "volume_Å³": 29.3, "moment_μB": 0.0, "atoms_near": "Ru 1.51 -1.46 1.75; Zr 0.44 2.88 -0.45; Ru -2.37 1.73 -0.40; Ru -2.86 -0.81 0.18; Zr -1.78 -0.22 -2.54; Zr -0.96 -2.79 -1.15; Zr -1.27 -2.18 1.94; Zr 1.17 1.51 2.56; Zr 2.26 -2.07 -0.91; Zr 1.38 0.38 -3.25"}}}, {"hop": 2, "cell": 1, "between_sites_of": "Ru", "barrier_eV": {"r²SCAN": 0.92, "PBEsol": 0.83, "RPBE": 0.76}, "end_over_start_eV": {"r²SCAN": 0.81, "PBEsol": 0.73, "RPBE": 0.69}, "substitution_energy_eV": {"r²SCAN": 0.7, "PBEsol": 0.6, "RPBE": 0.87}, "binding_to_the_vacancy_eV": {"r²SCAN": 0.47, "PBEsol": 0.4, "RPBE": 0.42}, "activation_over_the_host's_own_atom_eV": {"r²SCAN": -0.56, "PBEsol": -0.58, "RPBE": -0.61}, "barrier_of_the_host's_own_atom_eV": {"r²SCAN": 1.02, "PBEsol": 1.01}, "vacancy's_formation_energy_with_no_guest_eV": {"r²SCAN": 0.53, "PBEsol": 0.53, "RPBE": 0.5}, "log10_of_the_hop's_rate_per_s": {"100 °C": {"r²SCAN": 0.4, "PBEsol": 1.6, "RPBE": 2.6, "spread": 2.2}, "400 °C": {"r²SCAN": 6.2, "PBEsol": 6.9, "RPBE": 7.5, "spread": 1.3}}, "in_r²SCAN": {"with_no_vacancy": {"distance_from_the_site_Å": 0.2, "neighbours": {"Ru": {"count": 3, "shortest_Å": 2.75, "mean_Å": 2.82}, "Zr": {"count": 7, "shortest_Å": 2.91, "mean_Å": 3.01}}, "charge_e": -0.88, "volume_Å³": 25.8, "moment_μB": 0.0}, "at_the_start": {"neighbours": {"Ru": {"count": 2, "shortest_Å": 2.89, "mean_Å": 2.9}, "Zr": {"count": 7, "shortest_Å": 2.93, "mean_Å": 3.01}}, "charge_e": -1.11, "volume_Å³": 29.7, "moment_μB": 0.0, "atoms_near": "Ru 0.70 1.91 2.04; Ru 2.22 -1.86 -0.30; Zr 2.26 1.86 -0.10; Zr -0.57 -2.81 0.75; Zr 1.28 -0.86 -2.55; Zr -1.50 0.03 2.61; Zr -2.68 -0.65 -1.26; Zr -1.68 2.56 -0.09; Zr 1.98 -0.93 2.18"}, "at_the_top": {"neighbours": {"Ru": {"count": 1, "shortest_Å": 3.34, "mean_Å": 3.34}, "Zr": {"count": 8, "shortest_Å": 2.84, "mean_Å": 3.15}}, "charge_e": -1.15, "volume_Å³": 31.8, "moment_μB": 0.0, "atoms_near": "Zr -1.50 2.13 1.14; Zr 1.71 -1.79 -1.47; Zr -2.49 -1.44 -0.39; Zr 2.57 0.95 1.03; Zr -1.03 0.40 -3.06; Ru -3.01 1.13 -0.93; Zr 2.17 1.46 -2.15; Zr 0.00 -3.20 1.34; Ru 1.10 1.14 3.13; Zr -1.07 -0.52 3.35"}, "moving_most_across_the_top": "the guest", "at_the_end": {"neighbours": {"Ru": {"count": 2, "shortest_Å": 2.97, "mean_Å": 3.17}, "Zr": {"count": 7, "shortest_Å": 2.82, "mean_Å": 3.0}}, "charge_e": -1.19, "volume_Å³": 30.8, "moment_μB": 0.0}, "jump_Å": 1.99, "neighbours_left_behind": 5, "other_atoms_that_moved_over_1_Å": [], "band": [[0.0, 0.0], [0.1, 0.11], [0.4, 0.44], [0.8, 0.75], [1.3, 0.86], [1.7, 0.8], [2.0, 0.75]], "moved_with_spin": false, "rise_in_the_cell's_pressure_from_start_to_top_GPa": 0.03, "estimated_change_at_a_relaxed_volume_eV": {"barrier": 0.0}}}, {"hop": 3, "cell": 2, "between_sites_of": "Zr", "barrier_eV": {"r²SCAN": 0.24, "PBEsol": 0.26, "RPBE": 0.23}, "end_over_start_eV": {"r²SCAN": 0.14, "PBEsol": 0.18, "RPBE": 0.15}, "substitution_energy_eV": {"r²SCAN": 1.47, "PBEsol": 1.33, "RPBE": 1.47}, "binding_to_the_vacancy_eV": {"r²SCAN": 0.35, "PBEsol": 0.33, "RPBE": 0.31}, "activation_over_the_host's_own_atom_eV": {"r²SCAN": -0.45, "PBEsol": -0.38, "RPBE": -0.41}, "barrier_of_the_host's_own_atom_eV": {"r²SCAN": 0.35, "PBEsol": 0.32, "RPBE": 0.33}, "vacancy's_formation_energy_with_no_guest_eV": {"r²SCAN": 3.12, "PBEsol": 3.28, "RPBE": 2.94}, "log10_of_the_hop's_rate_per_s": {"100 °C": {"r²SCAN": 9.6, "PBEsol": 9.4, "RPBE": 9.8, "spread": 0.4}, "400 °C": {"r²SCAN": 11.3, "PBEsol": 11.2, "RPBE": 11.5, "spread": 0.3}}, "in_r²SCAN": {"with_no_vacancy": {"distance_from_the_site_Å": 0.3, "neighbours": {"Ru": {"count": 7, "shortest_Å": 2.8, "mean_Å": 3.04}, "Zr": {"count": 7, "shortest_Å": 3.14, "mean_Å": 3.3}}, "charge_e": -0.25, "volume_Å³": 24.1, "moment_μB": 0.0}, "at_the_start": {"neighbours": {"Ru": {"count": 7, "shortest_Å": 2.77, "mean_Å": 2.96}, "Zr": {"count": 5, "shortest_Å": 3.15, "mean_Å": 3.28}}, "charge_e": -0.06, "volume_Å³": 24.1, "moment_μB": 0.0, "atoms_near": "Ru -2.72 -0.14 -0.46; Ru 0.91 -1.87 -1.92; Ru -1.43 2.45 0.17; Ru 1.94 0.08 2.16; Ru 1.69 1.03 -2.37; Ru 0.23 -2.09 2.32; Zr 0.81 2.56 1.65; Ru 2.99 1.07 -0.11; Zr 2.46 -1.97 0.57; Zr -1.39 -2.94 0.25; Zr -1.80 1.23 -2.48; Zr 0.55 3.10 -1.49"}, "at_the_top": {"neighbours": {"Ru": {"count": 5, "shortest_Å": 2.7, "mean_Å": 2.82}, "Zr": {"count": 4, "shortest_Å": 3.03, "mean_Å": 3.29}}, "charge_e": -0.05, "volume_Å³": 24.7, "moment_μB": 0.0, "atoms_near": "Ru -2.28 -0.22 -1.42; Ru 0.84 -2.19 1.42; Ru -0.92 2.48 -0.78; Ru 2.63 0.09 1.19; Ru 0.54 0.11 2.95; Zr 1.39 2.60 0.71; Zr -0.78 -2.97 -0.71; Zr -1.37 1.86 2.53; Zr 2.94 -2.00 -0.37"}, "moving_most_across_the_top": "the guest", "at_the_end": {"neighbours": {"Ru": {"count": 8, "shortest_Å": 2.69, "mean_Å": 2.98}, "Zr": {"count": 4, "shortest_Å": 3.1, "mean_Å": 3.26}}, "charge_e": -0.04, "volume_Å³": 23.8, "moment_μB": 0.0}, "jump_Å": 1.88, "neighbours_left_behind": 6, "other_atoms_that_moved_over_1_Å": [], "band": [[0.0, 0.0], [0.1, 0.02], [0.5, 0.1], [1.1, 0.18], [1.4, 0.17], [1.7, 0.13], [1.9, 0.12]], "moved_with_spin": false, "rise_in_the_cell's_pressure_from_start_to_top_GPa": 0.06, "estimated_change_at_a_relaxed_volume_eV": {"barrier": 0.0}}}, {"hop": 4, "cell": 3, "between_sites_of": "Ru", "barrier_eV": {"r²SCAN": 0.9, "PBEsol": 0.82, "RPBE": 0.74}, "end_over_start_eV": {"r²SCAN": 0.32, "PBEsol": 0.4, "RPBE": 0.29}, "substitution_energy_eV": {"r²SCAN": 1.02, "PBEsol": 0.91, "RPBE": 1.16}, "binding_to_the_vacancy_eV": {"r²SCAN": 0.09, "PBEsol": 0.05, "RPBE": 0.12}, "activation_over_the_host's_own_atom_eV": {"r²SCAN": -0.65, "PBEsol": -0.73, "RPBE": -0.75}, "barrier_of_the_host's_own_atom_eV": {"r²SCAN": 1.46, "PBEsol": 1.49, "RPBE": 1.38}, "vacancy's_formation_energy_with_no_guest_eV": {"PBEsol": 0.85, "RPBE": 0.92}, "log10_of_the_hop's_rate_per_s": {"100 °C": {"r²SCAN": 0.8, "PBEsol": 1.8, "RPBE": 2.9, "spread": 2.1}, "400 °C": {"r²SCAN": 6.4, "PBEsol": 7.0, "RPBE": 7.6, "spread": 1.2}}, "in_r²SCAN": {"with_no_vacancy": {"distance_from_the_site_Å": 0.1, "neighbours": {"Ru": {"count": 3, "shortest_Å": 2.81, "mean_Å": 2.83}, "Zr": {"count": 8, "shortest_Å": 2.89, "mean_Å": 3.03}}, "charge_e": -0.99, "volume_Å³": 25.6, "moment_μB": 0.0}, "at_the_start": {"neighbours": {"Ru": {"count": 2, "shortest_Å": 2.82, "mean_Å": 2.86}, "Zr": {"count": 8, "shortest_Å": 2.91, "mean_Å": 3.03}}, "charge_e": -1.29, "volume_Å³": 29.2, "moment_μB": 0.0, "atoms_near": "Ru 0.35 2.71 0.66; Ru -2.23 1.80 0.51; Zr 2.12 0.91 1.77; Zr -2.47 -0.99 1.23; Zr -2.21 0.23 -1.94; Zr 0.68 -2.05 2.02; Zr 0.61 2.19 -1.91; Zr 2.61 -0.71 -1.44; Zr -0.70 -2.77 -1.33; Zr -0.71 0.76 3.15"}, "at_the_top": {"neighbours": {"Zr": {"count": 8, "shortest_Å": 2.78, "mean_Å": 3.13}}, "charge_e": -1.23, "volume_Å³": 32.2, "moment_μB": 0.0, "atoms_near": "Zr -1.57 -2.28 -0.25; Zr 2.83 0.26 -0.36; Zr 0.05 2.90 -0.65; Zr -2.76 0.94 -0.72; Zr 1.29 1.57 2.31; Zr 0.29 -1.26 3.13; Zr -2.63 -0.15 2.25; Zr -1.20 -0.75 -3.20; Ru 2.79 -1.61 1.58"}, "moving_most_across_the_top": "the guest", "at_the_end": {"neighbours": {"Ru": {"count": 1, "shortest_Å": 2.73, "mean_Å": 2.73}, "Zr": {"count": 7, "shortest_Å": 2.87, "mean_Å": 3.03}}, "charge_e": -1.31, "volume_Å³": 32.1, "moment_μB": 0.0}, "jump_Å": 2.67, "neighbours_left_behind": 6, "other_atoms_that_moved_over_1_Å": [], "band": [[0.0, 0.0], [0.0, 0.03], [0.1, 0.13], [0.2, 0.32], [0.5, 0.54], [1.1, 0.85], [1.5, 0.88], [2.1, 0.7], [2.5, 0.51], [2.6, 0.36], [2.7, 0.28]], "moved_with_spin": false, "rise_in_the_cell's_pressure_from_start_to_top_GPa": -0.01, "estimated_change_at_a_relaxed_volume_eV": {"barrier": 0.0}}}], "run_times": ["r²SCAN relaxations and elastic bands in our DFT code, for a hop into a vacancy, 5 runs (99 atoms): 22 to 54 s each on one H100.", "searches for lower electronic states, and single points in r²SCAN, PBEsol and RPBE, in our DFT code, 6 runs (99 to 100 atoms): 42 to 120 s each on one H200.", "a search for paths on the learned potential PET-MAD-S 1.6, 4 runs (99 atoms): 289 to 642 s each on 4 vCPUs (AMD EPYC, Intel Xeon).", "searches for lower electronic states, and single points in r²SCAN, PBEsol and RPBE, in our DFT code, 9 runs (99 to 100 atoms): 39 to 132 s each on one H100.", "r²SCAN relaxations in our DFT code, of a guest on the host's site, 4 runs (100 atoms): 235 to 523 s each on 8 vCPUs (AMD EPYC 9755, Intel Xeon 6975P-C).", "r²SCAN relaxations and elastic bands in our DFT code, for a hop into a vacancy, 3 runs (99 atoms): 30 to 33 s each on one H200.", "r²SCAN relaxation of an element's crystal in our DFT code, 3 runs (2 atoms): 12 to 18 s each on 8 vCPUs (AMD EPYC).", "PBEsol relaxation of an element's crystal in our DFT code, 3 runs (2 atoms): 8 to 12 s each on 8 vCPUs (AMD EPYC).", "RPBE relaxation of an element's crystal in our DFT code, 3 runs (2 atoms): 8 to 13 s each on 8 vCPUs (AMD EPYC)."]}